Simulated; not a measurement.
{"formula": "Ag(PF6)2", "space_group": "P-1", "property": "band gap and magnetic moments under pressure", "method": {"name": "r²SCAN+rVV10, from cells of slightly less and more volume with the shape and atoms relaxed, at 0 K", "program": "dft", "known_error": "In our tests of r²SCAN on nine mostly stiff crystals without moments, the gap's dE/d ln V was on average 1.0 eV from the measured one and its dE/dP 7 meV per GPa, though a soft crystal's error per GPa can be many times that, and those tests say nothing of a magnet's slopes."}, "notes": ["Its molecules, chains or layers are only weakly bound to one another, so the modulus, and any slope per GPa, is rough.", "The remaining notes are on the crystal's structure and ground state.", "Without a U, the gap in r²SCAN+rVV10 of a compound with moments on an open d shell can be several times too narrow.", "r²SCAN+rVV10 can choose the wrong magnetic order, or give one to a crystal that really has none."], "caution": "Some of these results are doubtful; see the notes after them.", "values": {"gap_slope_with_pressure_meV_per_GPa": -36.0, "gap_slope_with_log_volume_eV": 0.82, "least_direct_gap_slope_with_log_volume_eV": 0.95, "log_moment_slope_with_log_volume": 0.03, "hydrostatic_bulk_modulus_GPa": 22.6}, "structure": {"cell": {"a": 4.921, "b": 4.998, "c": 8.105, "alpha": 75.05, "beta": 88.1, "gamma": 67.13}, "sites": [["Ag", "1a", 0, 0, 0], ["P", "2i", 0.2488, 0.5224, 0.735], ["F", "2i", 0.0923, 0.285, 0.2617], ["F", "2i", 0.1933, 0.3042, 0.6453], ["F", "2i", 0.2272, 0.2902, 0.9327], ["F", "2i", 0.2858, 0.7424, 0.5701], ["F", "2i", 0.314, 0.7239, 0.8593], ["F", "2i", 0.4019, 0.6772, 0.2344]], "relaxed_in": "r²SCAN+rVV10", "starting_structure": "a guess, made by putting other elements into another crystal's structure, and relaxing or resizing it with learned potentials"}, "ground_state": {"method": "r²SCAN+rVV10", "program": "dft", "energy_above_hull_meV_per_atom": 18, "band_gap_eV": 1.14, "magnetic_order": "ferromagnetic", "kind_of_order_is_decided_in_this_method": false}, "notes_on_the_results": {"notes": ["With 2% less and more volume (steps of 0.02 in ln V), and the shape and atoms relaxed, in the same magnetic order, the pressure changes by +0.50 and −0.41 GPa, which is a bulk modulus of 22.6 GPa. Each 1% of volume changes a by 0.54%, b by 0.23% and c by 0.23%, and the angles too.", "The r²SCAN+rVV10 gap changes by −16 meV when squeezed and by +16 meV when stretched, so dE/d ln V is 0.82 eV and dE/dP is −36.0 meV per GPa.", "The least direct gap changes by −19 meV when squeezed and by +19 meV when stretched, so its dE/d ln V is 0.95 eV and its dE/dP is −41.8 meV per GPa.", "The integral of the spin density's size, which is 0.07 μB per atom, changes by −0.06% when squeezed and by +0.06% when stretched, so d ln m/d ln V is 0.03. The net moment doesn't change.", "A slope of under 1 eV in the volume is within the method's error, so even its sign is unsure.", "The remaining notes are on the crystal's structure and ground state.", "The magnetic order is undecided, since the lowest states are too close to rank with confidence."]}, "run_times": {"this_property": ["r²SCAN+rVV10 relaxation in a fixed cell, 11 runs (15 atoms, 224 k-points, spin-polarised): from 22 s (2 steps) to 63 s (6 steps) on 16 vCPUs (AMD EPYC), summing to 8.0 min.", "r²SCAN+rVV10 single point with band energies, 3 runs (15 atoms, 224 k-points, spin-polarised): from 21 s (bands at 88 k-points) to 22 s (bands at 91 k-points) on 16 vCPUs (AMD EPYC), summing to 64 s.", "Together these used 2.4 vCPU-hours."]}}